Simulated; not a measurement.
{"formula": "SrLaCoO4", "space_group": "Cmcm", "property": "Bader charges", "method": {"name": "r²SCAN+U (U = 2.3 eV on Co), with Bader's analysis of the density", "program": "our DFT code", "known_error": "In our tests on over 100 crystals, our DFT code's and VASP's mean charges of an element differed by 0.01 e in the median, and by about 0.3 e at most, in perchlorates, where our DFT code's match a calculation with all the electrons."}, "notes": ["Sites are numbered by element in the order of the structure's list, and are given only where an element's atoms differ by 0.05 e or more.", "A Bader charge is not an oxidation state: in a salt it's usually smaller, and in an alloy it also counts how the atoms share the space.", "Our own script averages the atoms' charges, and gives any maximum of the density on a bond between two like atoms of a non-metal or metalloid to those atoms.", "The remaining notes are on the crystal's structure and ground state.", "In a compound of low-spin Fe, Co or Ni without moments, the gap in r²SCAN+U can be too wide as well as too narrow."], "structure": {"cell": {"a": 5.367, "b": 12.319, "c": 5.379}, "sites": [["Sr", "4c", 0, 0.1067, 0.25], ["La", "4c", 0, 0.3859, 0.25], ["Co", "4c", 0, 0.7499, 0.25], ["O", "4c", 0, 0.5837, 0.25], ["O", "4c", 0, 0.9069, 0.25], ["O", "8d", 0.25, 0.25, 0]], "relaxed_in": "r²SCAN+U (U = 2.3 eV on Co)", "starting_structure": "a calculated one from the Materials Project"}, "values": {"mean_charges_e": {"Sr": 1.58, "La": 2.11, "Co": 1.5, "O": -1.3}, "charges_of_unlike_sites_e": {"O1": -1.35, "O2": -1.32, "O3": -1.25}, "mean_basin_volumes_Å3": {"Sr": 15.4, "La": 17.8, "Co": 7.0, "O": 12.2}}, "ground_state": {"method": "r²SCAN+U", "program": "our DFT code", "energy_above_hull_meV_per_atom": 11, "magnetic_order": "none"}, "notes_on_the_results": {"notes": ["The remaining notes are on the crystal's structure and ground state.", "The crystal's relaxation began in space group C222_1 with 14 atoms in the primitive cell, and ended within 0.03 Å of the higher symmetry of space group Cmcm.", "The crystal lies 11 meV per atom above another structure of this formula, one from our own calculations in space group C2/m."]}, "run_times": {"this_property": ["Our DFT code, r²SCAN+U single point with Bader charges (14 atoms, 200 k-points): 44 s on 4 vCPUs (AMD EPYC)."]}}